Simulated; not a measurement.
{"formula": "ScNi2Sn3", "space_group": "I4/mmm", "property": "relaxed structure and formation energy", "method": {"name": "r²SCAN", "program": "dft", "known_error": "On alloys and other crystals with few anions or none in our tests, it missed measured formation enthalpies by 0.05 eV per atom and volumes by 1.5% on average. Its competing phases and elements may have used any of our builds. Put on one zero, their energies agreed within 0.13 meV per atom in nine of ten, but about one magnetic run in fifty ended in another state."}, "notes": ["The values with spin–orbit coupling rest on a further run, with no atom moved. All the others leave it out.", "The hull is built from a list of measured and predicted phases of these elements, in the same method. Most of those were relaxed by a learned potential and then loosely by DFT, which in a few left the potential's cell as it was.", "In our tests the cohesive energies of 22 transition metals missed by 0.4 eV per atom on average, and a compound carries its elements' errors in proportion.", "The states at the Fermi level are averaged over about 0.1 eV.", "A label such as Ni1 counts that element's sites, in the structure's order.", "The formation energy is relative to hcp Sc (ferromagnetic in r²SCAN, unlike the real metal; the moments lower that metal by about 40 meV per Sc atom), ferromagnetic fcc Ni and grey Sn.", "Our list of phases has no other structure of this formula, so none was compared.", "r²SCAN puts grey tin, the reference for Sn, about 0.1 eV per atom too far below white tin, the metal (against the real difference in Mehl et al., arXiv:2010.07168). So a metal's formation energy can be about 0.1 eV too high for each Sn atom, as our fit to measured intermetallics also finds, with a wide scatter. That changes its energy above the hull only where elemental Sn is a competing phase."], "structure": {"cell": {"a": 4.338, "c": 25.363}, "sites": [["Sc", "4e", 0, 0, 0.1657], ["Ni", "4d", 0, 0.5, 0.25], ["Ni", "4e", 0, 0, 0.3961], ["Sn", "4e", 0, 0, 0.3008], ["Sn", "8g", 0, 0.5, 0.0576]], "relaxed_in": "r²SCAN", "before_relaxation": {"source": "a guess, made by putting other elements into a structure that a learned potential had relaxed, and scaling its cell", "space_group": "I4/mmm", "cell": {"a": 4.229, "c": 25.739}, "sites": [["Sc", "4e", 0, 0, 0.1522], ["Ni", "4d", 0, 0.5, 0.25], ["Ni", "4e", 0, 0, 0.3984], ["Sn", "4e", 0, 0, 0.3041], ["Sn", "8g", 0, 0.5, 0.052]]}}, "values": {"formation_energy_eV_per_atom": -0.294, "energy_above_hull_meV_per_atom": 106, "cohesive_energy_eV_per_atom": 4.15, "band_gap_eV": 0.0, "states_at_fermi_level_per_eV_per_atom": 0.49, "unenhanced_sommerfeld_coefficient_mJ_per_K2_per_mol_of_atoms": 1.15, "density_g_per_cm3": 7.21, "volume_Å3_per_atom": 19.89, "magnetic_order": "none", "formation_energy_with_spin_orbit_eV_per_atom": -0.292, "band_gap_with_spin_orbit_eV": 0.0, "states_at_fermi_level_with_spin_orbit_per_eV_per_atom": 0.49, "dimensions_of_bonding": 3, "is_polar": false, "nearest_neighbours_Å": {"Ni–Sn": 2.42, "Sc–Ni": 3.05}, "neighbours": {"Sc": "8 Ni (4 at 3.05 and 4 at 3.44 Å) and 9 Sn (4 at 3.18, 1 at 3.43 and 4 at 3.50 Å)", "Ni1": "4 Sn at 2.52 Å, 4 Sc at 3.05 Å and 4 Ni at 3.07 Å [distorted cuboctahedron]", "Ni2": "5 Sn (1 at 2.42 and 4 at 2.47 Å) and 4 Sc at 3.44 Å", "Sn1": "5 Ni (1 at 2.42 and 4 at 2.52 Å) and 4 Sc at 3.18 Å", "Sn2": "2 Ni at 2.47 Å (123° apart), 5 Sn (1 at 2.92 and 4 at 3.07 Å) and 2 Sc at 3.50 Å"}, "lowest_mixture_of_other_formulas": [{"formula": "Sc3Ni4Sn3", "space_group": "P3m1", "share_of_atoms": 0.556, "formation_energy_eV_per_atom": -0.634, "structure_is_from": "our own calculations"}, {"formula": "NiSn", "space_group": "P6_3/mmc", "share_of_atoms": 0.222, "formation_energy_eV_per_atom": -0.21}, {"formula": "Sn", "share_of_atoms": 0.222}], "energy_above_that_mixture_meV_per_atom": 106}, "notes_on_the_results": {"notes": ["DFT reaches this structure both by itself and after a learned potential has taken the relaxation's first steps. No distortion of lower symmetry was looked for, except any that an order of spins or orbitals brings, so the crystal may be unstable against one.", "The relaxed crystal is itself among the listed phases, one built by analogy.", "No lower state came from starting with parallel or opposed spins."]}, "run_times": {"relaxation_and_ground_state": ["The learned potential PET-OMat, first guess at the structure, which DFT may not use (12 atoms): 8 s on 4 vCPUs (AMD EPYC).", "r²SCAN single point, 9 runs (12 atoms): from 10 s (128 k-points, light settings) to 29 s (400 k-points) on 4 vCPUs, summing to 2.9 min.", "r²SCAN single point, 3 runs (24 atoms, spin-polarised, light settings): from 16 s (64 k-points) to 51 s (100 k-points) on 16 vCPUs (Intel Xeon), summing to 86 s.", "r²SCAN relaxation (12 atoms, 144 k-points, 6 steps): 7 s on 16 vCPUs (AMD EPYC).", "r²SCAN relaxation (12 atoms, 100 k-points, 5 steps): 21 s on 4 vCPUs (Intel Xeon).", "r²SCAN single point with band energies (12 atoms, 243 k-points, bands at 127 k-points): 13 s on 16 vCPUs (AMD EPYC).", "r²SCAN single point with density of states (12 atoms, 147 k-points, 1,176-point k-mesh for the density of states): 16 s on 16 vCPUs (Intel Xeon).", "r²SCAN+SOC single point with density of states (12 atoms, 147 k-points, 1,176-point k-mesh for the density of states): 34 s on 16 vCPUs (Intel Xeon).", "Together these used 55 vCPU-minutes."]}}